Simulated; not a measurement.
{"formula": "CmAlH6", "space_group": "R-3m", "property": "band gap", "method": {"name": "HSE06, without phonons or spin–orbit coupling, but for the values that name the coupling", "program": "dft", "known_error": "We have no test on such magnets, and in our tests on four magnetic dioxides of actinides HSE06 missed the measured gap by 0.3 eV on average."}, "notes": ["Whether the gap is direct is judged in the zone of the magnetic cell, which is twice as large as the crystal's primitive cell and folds its bands.", "That is with the moments along c, and is only an estimate, since a magnet's band edges may be other states in the two methods.", "The remaining notes are on the crystal's structure and ground state.", "Nearly all the compounds of Cm from which the hull is built are copies of like elements' compounds, so a missing competing phase is likelier than usual.", "r²SCAN can choose the wrong magnetic order, or give one to a crystal that really has none."], "structure": {"cell": {"a": 6.339, "c": 6.102}, "sites": [["Cm", "3a", 0, 0, 0], ["Al", "3b", 0, 0, 0.5], ["H", "18h", 0.1205, 0.8795, 0.6791]], "relaxed_in": "r²SCAN", "starting_structure": "a guess, made by putting other elements into another crystal's structure, with its cell estimated from like compounds, by learned potentials and a fit to DFT's volumes"}, "values": {"band_gap_eV": 3.02, "gap_type": "indirect", "least_direct_gap_eV": 3.31, "band_gap_with_spin_orbit_eV": 2.88}, "ground_state": {"method": "r²SCAN", "program": "dft", "energy_above_hull_meV_per_atom": 4, "band_gap_eV": 2.5, "band_gap_with_spin_orbit_eV": 2.36, "magnetic_order": "antiferromagnetic"}, "notes_on_the_results": {"notes": ["The gap with spin–orbit coupling is HSE06's, less the 0.14 eV that the coupling takes from the gap in r²SCAN on this structure."]}, "run_times": {"this_property": ["HSE06 single point with band energies (16 atoms, 50 k-points, bands at 6 k-points, spin-polarised): 42 s on 16 vCPUs (Intel Xeon)."]}}